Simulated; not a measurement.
{"formula": "LaHfGe3", "space_group": "P6_3/mmc", "property": "electric field gradients and quadrupole couplings", "method": {"name": "r²SCAN", "program": "dft", "known_error": "In our tests on 74 crystals, 83 quadrupole couplings of various elements lay typically 10% from the measured ones, and within 25% four times in five, though small ones can be far off."}, "notes": ["The gradients are for atoms at rest. Vzz is the tensor's principal value of largest size. A coupling is the size of eQVzz/h, for the isotope's tabulated quadrupole moment Q (Stone, IAEA, INDC(NDS)-0833, 2021).", "Spin–orbit coupling is left out, which can move the gradients at and beside Hf. In our tests it moved some heavy elements' by next to nothing, and Bi's in Bi₂Se₃ by over half."], "caution": "Some of these results are doubtful; see the notes after them.", "structure": {"cell": {"a": 6.416, "c": 6.141}, "sites": [["La", "2c", "1/3", "2/3", 0.25], ["Hf", "2a", 0, 0, 0], ["Ge", "6h", 0.7982, 0.5964, 0.25]], "relaxed_in": "r²SCAN", "starting_structure": "a calculated one from the Alexandria database"}, "values": {"sites": {"La": {"Vzz_1e21_V_per_m2": 3.57, "asymmetry": 0.0, "Vzz_axis": "along c", "isotope": "139La", "quadrupole_coupling_size_MHz": 17.8, "highest_NQR_line_MHz": 3.81}, "Hf": {"Vzz_1e21_V_per_m2": -11.7, "asymmetry": 0.0, "isotope": "177Hf", "quadrupole_coupling_size_MHz": 954, "highest_NQR_line_MHz": 204}, "Ge": {"Vzz_1e21_V_per_m2": -4.58, "asymmetry": 0.32, "isotope": "73Ge", "quadrupole_coupling_size_MHz": 21.7, "highest_NQR_line_MHz": 3.58}}}, "ground_state": {"method": "r²SCAN", "program": "dft", "energy_above_hull_meV_per_atom": 0, "magnetic_order": "none"}, "notes_on_the_results": {"notes": ["At Hf and Ge, a coarser mesh of k-points may change the gradient by up to a quarter, or by 0.04 × 10²¹ V/m² where it is small."]}, "run_times": {"this_property": ["r²SCAN single point with electric field gradients (10 atoms, 2,366 k-points): 17 s on 16 vCPUs (AMD EPYC).", "r²SCAN single point with electric field gradients (10 atoms, 1,100 k-points): 41 s on 4 vCPUs (AMD EPYC).", "Together these used 7.3 vCPU-minutes."]}}